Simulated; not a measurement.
{"formula": "RbSrPSe4", "space_group": "P2_1/m", "property": "refractive index and optical absorption", "method": {"name": "r²SCAN+rVV10 by independent particles, moved to HSE06's gap, without excitons, local fields, phonons or spin–orbit coupling", "program": "dft", "known_error": "In our tests on 54 crystals with direct gaps over 1.2 eV, it missed the refractive index measured below the gap by 3% on average, while Abbe numbers were about a quarter too high, and absorption near the edge was often only half the measured."}, "notes": ["The onsets share the error of HSE06's gap. In our tests on 150 semiconductors to which it gave 1 to 4 eV, HSE06 missed the measured gap by 0.3 eV on average, and was up to about 1 eV too narrow in ionic ones.", "Coordinates of k are in the reciprocal axes of the conventional cell.", "The remaining notes are on the crystal's structure and ground state.", "The gap in r²SCAN+rVV10 is typically 20 to 30% too narrow, by our tests."], "structure": {"cell": {"a": 6.864, "b": 7.012, "c": 9.261, "beta": 108.25}, "sites": [["Rb", "2e", 0.2167, 0.25, 0.4272], ["Sr", "2e", 0.2689, 0.25, 0.9528], ["P", "2e", 0.6949, 0.25, 0.8063], ["Se", "2e", 0.8705, 0.25, 0.0517], ["Se", "2e", 0.892, 0.25, 0.6598], ["Se", "4f", 0.4914, -0.0012, 0.7609]], "relaxed_in": "r²SCAN+rVV10", "starting_structure": "a calculated one from the Alexandria database"}, "values": {"refractive_index_at_long_wavelengths": 2.19, "electronic_permittivity": 4.81, "refractive_index_at_589_nm": 2.31, "refractive_index_at_589_nm_by_polarisation": {"at 45° from c": 2.25, "at 27° from a": 2.34, "along b": 2.34}, "birefringence_at_long_wavelengths": 0.071, "birefringence_at_589_nm": 0.095, "abbe_number": null, "onset_of_direct_absorption_at_1_per_μm_eV": 2.92, "onset_above_band_gap_eV": 0.4, "onset_of_direct_absorption_at_10_per_μm_eV": 3.48, "direct_absorption_at_589_nm_per_μm": 0, "efficiency_of_an_ideal_solar_cell_0.5_μm_thick_by_direct_absorption_percent": 5.9}, "ground_state": {"method": "r²SCAN+rVV10", "program": "dft", "energy_above_hull_meV_per_atom": 0, "magnetic_order": "none"}, "notes_on_the_results": {"notes": ["Every transition is moved up by 0.62 eV, which makes the least direct gap 2.52 eV, as in HSE06. That is also its band gap.", "The transition across r²SCAN+rVV10's least direct gap, at the zone-boundary point k = (0.5, 0, 0), is weak: its Kane energy 2|p|²/m is 0.03 eV, as a mean over polarisations. The first transition at that point whose mean Kane energy is 1 eV or more lies 1.40 eV higher.", "Direct absorption that is under 1 per μm, but can still matter in a thick piece, begins at the least direct gap of 2.52 eV.", "Some polarisation reaches 1 per μm at 2.76 eV, and at 3.18 eV all of them do, a spread of 0.42 eV. The first polarisation lies along b and the last at 28° from c, 90° apart.", "Up to 10 eV, the mean ε₂, smoothed by 0.1 eV, has peaks of 5.1 at 5.2 eV and 8.0 at 7.7 eV.", "The mean index rises by 0.1120 from 656 to 486 nm, for an Abbe number of 11.7, which doesn't count, since the crystal absorbs at or near those wavelengths.", "Sunlight (AM1.5G) offers 5.9 mA/cm² above the band gap of 2.52 eV, of which a film 500 nm thick on a mirror, with no reflection at its front, absorbs 2.9. With only the radiative loss of a perfect absorber with that gap, a film's efficiency would be 5.9%."]}, "run_times": {"this_property": ["HSE06 single point with band energies (14 atoms, 24 k-points, bands at 3 k-points): 22 s on 16 vCPUs (Intel Xeon).", "r²SCAN+rVV10 single point with independent-particle optics (14 atoms, 48 k-points, 24-point k-mesh for the optics, 173 bands, k·p interpolation between the k-points): 2.4 min on 4 vCPUs (Intel Xeon).", "r²SCAN+rVV10 single point with independent-particle optics (14 atoms, 48 k-points, 1 k-point for the optics, 37 empty bands): 53 s on 4 vCPUs (Intel Xeon).", "Together these used 19 vCPU-minutes."]}}